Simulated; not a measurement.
{"formula": "Tl5CrBr8", "space_group": "Cmmm", "property": "refractive index and optical absorption", "method": {"name": "r²SCAN+U+rVV10 by independent particles, moved to HSE06's gap, without excitons, local fields, phonons or spin–orbit coupling", "program": "dft", "known_error": "We have no test on magnets, and in our tests on 54 other crystals with direct gaps over 1.2 eV, it missed the refractive index measured below the gap by 3% on average."}, "notes": ["In a magnet one shift for all transitions is crude, and those within an ion's own shell, which colour many such crystals, are missing. If p, d or f levels of Tl form a band edge, spin–orbit coupling mixes them, which can brighten a weak or forbidden transition, though not one that parity forbids, and can shrink the spread between polarisations.", "The onsets share the error of HSE06's gap. In our tests on 44 magnetic insulators of 3d metals, HSE06 missed the measured gap, mostly an edge of absorption, by 0.7 eV on average, and was usually too wide.", "The remaining notes are on the crystal's structure and ground state.", "In our tests on five chlorides and bromides, the gap in r²SCAN with a U was up to 1.5 eV too narrow.", "r²SCAN+U+rVV10 can choose the wrong magnetic order, or give one to a crystal that really has none."], "values": {"refractive_index_at_long_wavelengths": 2.02, "electronic_permittivity": 4.07, "refractive_index_at_589_nm": 2.12, "refractive_index_at_589_nm_by_polarisation": {"along a": 2.1, "along b": 2.1, "along c": 2.16}, "birefringence_at_long_wavelengths": 0.047, "birefringence_at_589_nm": 0.059, "abbe_number": null, "onset_of_direct_absorption_at_1_per_μm_eV": 2.65, "onset_above_band_gap_eV": 0.51, "onset_of_direct_absorption_at_10_per_μm_eV": 3.69, "direct_absorption_at_589_nm_per_μm": 0, "efficiency_of_an_ideal_solar_cell_0.5_μm_thick_by_direct_absorption_percent": 8.3}, "structure": {"cell": {"a": 9.174, "b": 12.782, "c": 9.185}, "sites": [["Tl", "2a", 0, 0, 0], ["Tl", "8m", 0.25, 0.25, 0.2463], ["Cr", "2d", 0, 0, 0.5], ["Br", "4i", 0, 0.2615, 0], ["Br", "4j", 0, 0.1989, 0.5], ["Br", "8o", 0.1976, 0, 0.3066]], "relaxed_in": "r²SCAN+U+rVV10 (U = 1 eV on Cr)", "starting_structure": "a calculated one, made by putting other elements into a structure from the Materials Project or the Crystallography Open Database and relaxing it with the learned potential PET-OMat"}, "ground_state": {"method": "r²SCAN+U+rVV10", "program": "dft", "energy_above_hull_meV_per_atom": 76, "magnetic_order": "antiferromagnetic"}, "notes_on_the_results": {"notes": ["Every transition is moved up by 0.72 eV, which makes the least direct gap 2.15 eV, as in HSE06. That is also its band gap, to within 0.02 eV.", "The transition across r²SCAN+U+rVV10's least direct gap is forbidden or nearly so: its Kane energy 2|p|²/m is under 0.01 eV. The first transition at that point whose mean Kane energy is 1 eV or more lies 1.64 eV higher.", "Direct absorption that is under 1 per μm, but can still matter in a thick piece, begins at the least direct gap of 2.15 eV.", "Some polarisation reaches 1 per μm at 2.46 eV, and at 2.67 eV all of them do, a spread of 0.21 eV. By axis, it is first reached at 2.67 eV along a, 2.46 eV along b and 2.63 eV along c. In between, the strongest absorption falls back to 0.80 per μm, at 2.60 eV.", "Up to 9 eV, the mean ε₂, smoothed by 0.1 eV, has peaks of 6.3 at 5.4 eV, 7.4 at 5.9 eV and 6.1 at 6.8 eV.", "The mean index rises by 0.0881 from 656 to 486 nm, for an Abbe number of 12.7, which doesn't count, since the crystal absorbs at or near those wavelengths.", "Sunlight (AM1.5G) offers 11.8 mA/cm² above the band gap of 2.14 eV, of which a film 500 nm thick on a mirror, with no reflection at its front, absorbs 5.0. With only the radiative loss of a perfect absorber with that gap, a film's efficiency would be 8.3%.", "The remaining notes are on the crystal's structure and ground state.", "The spins lie 7.9 Å or more apart and hardly couple, so they would be paramagnetic at all but the lowest temperatures."]}, "run_times": {"this_property": ["HSE06 single point with band energies (28 atoms, 9 k-points, bands at 5 k-points, spin-polarised): 1.7 min on 32 vCPUs (Intel Xeon).", "r²SCAN+U+rVV10 single point with independent-particle optics (28 atoms, 32 k-points, 16-point k-mesh for the optics, 325 bands, k·p interpolation between the k-points, spin-polarised): 70 s on 16 vCPUs (AMD EPYC).", "r²SCAN+U+rVV10 single point with independent-particle optics (28 atoms, 32 k-points, 1 k-point for the optics, 58 empty bands, spin-polarised): 68 s on 16 vCPUs (AMD EPYC).", "Together these used 91 vCPU-minutes."]}}